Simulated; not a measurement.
{"formula": "CaAg4", "space_group": "I4/m", "property": "surface energy and work function", "of": {"face": "(1 0 1)", "terminations": ["Ca, with Ag at 0.72 Å beneath it as cut", "Ag, with Ag at 0.82 Å and Ag at 1.43 Å beneath it as cut"]}, "method": {"name": "r²SCAN on a slab", "program": "dft", "known_error": "In our r²SCAN tests, work functions were 0.2 eV too low on average and up to 0.7 (37 faces of 16 crystals), and five elements' mean surface energies within 21% of measurement; compounds' are untested."}, "notes": ["The surface stress is rough: in our test on one face of a metal, it went from 0.8 to 1.9 N/m with the mesh and the thickness.", "The cut breaks 26.3 Ag–Ag (2.81 to 3.23 Å) and 22.6 Ca–Ag (3.06 to 3.07 Å) bonds per nm², for the two new faces together.", "The slab's two sides differ, so its energy and stress are their means, and any pair of numbers is in the order of the terminations.", "The slab is bare and stoichiometric. A learned potential (PET-OMat) chose its cut and starting positions, from which r²SCAN relaxed it, with its middle held. A reconstruction may have been missed, and no other thickness was tried."], "structure": {"cell": {"a": 6.652, "c": 4.436}, "sites": [["Ca", "2a", 0, 0, 0], ["Ag", "8h", 0.1949, 0.4179, 0]], "relaxed_in": "r²SCAN", "starting_structure": "a calculated one from the Alexandria database", "slab": {"atoms": 20, "thickness_A": 14.8, "surface_cell": {"a": 5.2, "b": 5.2, "gamma": 79.5}}}, "values": {"mean_surface_energy_J_per_m2": 0.9, "work_function_eV": [2.46, 4.01], "mean_tensile_surface_stress_averaged_over_directions_N_per_m": 1.4, "outer_atoms_move_out_from_slab_middle_A": [{"Ca": -0.01}, {"Ag": -0.27}]}, "ground_state": {"method": "r²SCAN", "program": "dft", "energy_above_hull_meV_per_atom": 45, "magnetic_order": "none"}, "notes_on_the_results": {"notes": ["Another cut of this face gives 0.92 J/m², as the mean of its two sides.", "Another cut of this face gives 0.95 J/m²."]}, "run_times": {"this_property": ["The learned potential PET-OMat, first guess at the structure, which DFT may not use (5 atoms): 10 s on 4 vCPUs (Intel Xeon).", "The learned potential PET-OMat, screening and relaxations of candidate slabs, 3 runs (at most 112 atoms): from 37 s (1 face) to 3.7 min (15 faces) on 16 vCPUs (AMD EPYC), summing to 5.3 min.", "r²SCAN relaxation in a fixed cell, 5 runs (cell with vacuum): from 14 s (15 atoms, 81 k-points, 4 steps) to 1.9 min (40 atoms, 28 k-points, 5 steps) on 16 vCPUs (AMD EPYC), summing to 4.6 min.", "r²SCAN single point, 6 runs: from 19 s (15 atoms, 169 k-points, cell with vacuum) to 2.1 min (40 atoms, 66 k-points, cell with vacuum) on 16 vCPUs, summing to 5.5 min.", "r²SCAN single point, 3 runs (5 atoms): from 2.3 min (2,079 k-points) to 3.2 min (2,366 k-points) on 4 vCPUs (Intel Xeon), summing to 8.0 min.", "Together these used 4.7 vCPU-hours.", "These runs were for 5 cuts of its faces together."]}}